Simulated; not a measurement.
{"formula": "Sn3Ir2Te3", "space_group": "R-3", "property": "orbital make-up of the electronic states", "method": {"name": "r²SCAN+rVV10, with Löwdin's projections of the states", "program": "our DFT code", "known_error": "In our tests on 61 crystals, our DFT code and VASP agreed within 0.05 eV on a centre and 1 point on a share nine times in ten, but another choice of orbitals often changes a share by 10 to 60% of itself, and typically moves a centre by 0.1 eV, or by 0.3 for an early metal's d and 0.7 for a metal's p."}, "notes": ["Our DFT code projects the states on free atoms' orbitals, made orthogonal by Löwdin's method, and our own script averages over energy, so counts and shares are approximate.", "A shell's centre is the mean energy of the middle 80% of its filled states, over all its element's atoms, and its marks are the means around their 10% and 90% points. Its count includes its share of the bonds, so a formally empty shell has one too.", "Energies are from the valence-band top, and states are counted down to −12 eV, or −17 for Sn 5s, Sn 5p, Te 5s and Te 5p. A shell may have gaps between its marks, so its centre is a mean and needn't be a level. Weight in a distant band can pull a mark far out, and the centre too.", "The shares of the highest filled and the lowest empty state are means over any states that are degenerate with them. Those within 0.3 eV can differ, since a flatter band nearby can outweigh that state.", "The rest of the states lies in shells that aren't named, such as most elements' outer s, or in no orbital, as between the atoms. Most metals' empty p shells aren't projected on, so their neighbours' counts and shares take in part of that weight.", "These states are calculated without spin–orbit coupling, which would split Ir 5d, Sn 5p and Te 5p.", "The remaining notes are on the crystal's structure and ground state.", "Without spin–orbit coupling, a narrow gap in r²SCAN+rVV10 of a compound of Sb, Te, Hg or Tl can be too wide as well as too narrow."], "caution": "Some of these results are doubtful; see the notes after them.", "structure": {"cell": {"a": 13.238, "c": 16.242}, "sites": [["Sn", "18f", 0.0017, 0.1644, 0.3393], ["Sn", "18f", 0.0555, 0.7854, 0.9449], ["Ir", "6c", 0, 0, 0.2499], ["Ir", "18f", 0.0008, 0.5003, 0.7517], ["Te", "18f", 0.0163, 0.1797, 0.834], ["Te", "18f", 0.053, 0.6016, 0.1016]], "relaxed_in": "r²SCAN+rVV10", "starting_structure": "a calculated one from the Materials Project"}, "values": {"filled_shells": {"Sn 5s": {"electrons_per_atom": 1.5, "centre_eV": -7.34, "lower_mark_eV": -9.7, "upper_mark_eV": -3.2}, "Sn 5p": {"electrons_per_atom": 2.4, "centre_eV": -3.42, "lower_mark_eV": null, "upper_mark_eV": -1.1}, "Ir 5d": {"electrons_per_atom": 8.1, "centre_eV": -3.02, "lower_mark_eV": -5.3, "upper_mark_eV": -1.4}, "Te 5s": {"electrons_per_atom": 1.8, "centre_eV": -11.92, "lower_mark_eV": -13.0, "upper_mark_eV": -7.3}, "Te 5p": {"electrons_per_atom": 4.2, "centre_eV": -3.57, "lower_mark_eV": -6.6, "upper_mark_eV": -1.1}}, "shares_within_0.3_eV_of_the_valence_band_top_percent": {"Te 5p": 46, "Sn 5p": 31, "Ir 5d": 12, "Sn 5s": 2, "Te 5s": 1, "the rest": 7}, "shares_within_0.3_eV_of_the_conduction_band_bottom_percent": {"Ir 5d": 31, "Sn 5p": 26, "Te 5p": 16, "Sn 5s": 12, "Te 5s": 8, "the rest": 7}, "shares_of_the_highest_filled_state_percent": {"Te 5p": 52, "Sn 5p": 31, "Ir 5d": 10, "the rest": 7}, "shares_of_the_lowest_empty_state_percent": {"Ir 5d": 42, "Sn 5s": 23, "Te 5s": 14, "Sn 5p": 11, "Te 5p": 3, "the rest": 7}}, "ground_state": {"method": "r²SCAN+rVV10", "program": "our DFT code", "energy_above_hull_meV_per_atom": 0, "magnetic_order": "none"}, "notes_on_the_results": {"notes": ["Part of Sn 5p lies far down, among the s bands, which pull its lower mark down to −8.7 eV, so that isn't given as a value.", "At the valence-band top the band is so light that few k-points lie near it, so the shares within 0.3 eV of it may be off by 10 points."]}, "run_times": {"this_property": ["Our DFT code, r²SCAN+rVV10 single point with density of states (32 atoms, 3×3×3 k-mesh, 6×6×6 k-mesh for the density of states): 11 min on 16 vCPUs (Intel Xeon)."]}}